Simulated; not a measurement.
{"material": "amorphous Ge₃₆Si₃₁Te₃₃", "family": "selector and phase-change alloys", "design": {"base": "Te", "second": "Ge", "second_percent": 36, "third": "Si", "third_percent": 31, "fourth": null, "fourth_percent": 0}, "nominal_atomic_percent": {"Ge": 36.0, "Si": 31.0, "Te": 33.0}, "method": "One cell of this glass, which learned potentials quenched from the melt and DFT then relaxed. One cell's values scatter about the glass's. The melts were cooled under a load, which was chosen to bring six trial glasses near their measured densities. So fast a quench leaves more disorder than a real glass has, and the composition may really crystallise or unmix. The cells were relaxed in r²SCAN+rVV10 at one k-point, without spin, first by VASP and then more tightly by our DFT code, which moved this cell's atoms by up to 0.98 Å. The density, the neighbours, the spectrum and HSE06's levels are our DFT code's, of the cells as it left them. The moduli, the formation energy and any dielectric constant are VASP's, of the cells as VASP had left them. A cell counts as relaxed if no force is over 0.15 eV/Å. A learned potential proposes how the ions follow a strain or a field, and directions in which it slides are pinned. That can leave one cell's modulus a fifth too high. The moduli are Voigt's averages, an upper bound. Neighbours are counted within 0.4 Å of the sum of their covalent radii but not across four-membered rings, and their means are over the atoms. The mean bond length averages each kind of bond's median. The formation energy is from the elements' crystals and molecules, whose runs had their own cutoff and k-meshes, with no correction. The electrons' responses are plain r²SCAN's. The spectrum is our DFT code's, of independent electrons on a 2×2×2 mesh, with the empty bands raised by HSE06's shift. Tauc's line is fitted where α is 100,000 to 400,000 per cm. The index is at 1550 nm, from that spectrum alone. The index leaves out the defects' absorption, below the Tauc gap or under 0.25 eV in r²SCAN. A nearly gapless cell's index can be a fifth from the others'. In plain r²SCAN this cell's gap is 0.42 eV at Γ, but 0.02 eV on the spectrum's mesh, so a gap at Γ overstates its band gap.", "check_against_measurements": {"summary": "Against measurements on chalcogenide films and glasses, this method's mean error, and its root-mean-square error in a change, were: density 3% low and 4% (32 cases, and 1 with no value); Young's modulus 14% low and 20% (32 cases); index 7% high and 11% (18 cases); dielectric constant κ 4% high and 24% (8 cases, and 2 with no value); Tauc gap 22% low and 29% (27 cases). Over amorphous materials of all sorts, they were 1% high and 2% for 50 bond lengths, and 1% high and 13% for 53 coordination numbers. Between like materials the Tauc gap did no better than predicting no change. There were too few cases to judge dielectric constant κ. No formation energy or thermal conductivity was compared. The check didn't have our DFT code's relaxation, spectra and levels, so the errors with those are untested.", "properties": {"density": {"bar": "met", "least_change_taken_as_resolved": "10%"}, "Young's modulus": {"bar": "missed, with an error in a change of 20%, against a bar of 13% and 44% for predicting no change", "least_change_taken_as_resolved": "22%"}, "refractive index": {"bar": "missed, with an error in a change of 11%, against a bar of 3.5% and 22% for predicting no change", "least_change_taken_as_resolved": "13%"}, "mean bond length": {"bar": "missed, with an error in a change of 2.7% among films, against a bar of 2% and 22% for predicting no change", "least_change_taken_as_resolved": "4%"}, "mean coordination number": {"bar": "missed, with an error in a change of 13% (15% among films), against a bar of 10% and 69% for predicting no change", "least_change_taken_as_resolved": "17%"}}, "failed": {"Tauc gap, between like materials": "an error in a change of 29%, against a bar of 9% and 24% for predicting no change"}}, "atoms_in_the_cell": {"Ge": 36, "Si": 31, "Te": 33}, "density_g_per_cm3": 4.726, "youngs_modulus_gpa": null, "mean_coordination": 3.36, "mean_bond_length_angstrom": 2.492, "formation_energy_ev_per_atom": 0.114, "refractive_index": 3.885, "tauc_gap_ev": null, "bulk_modulus_gpa": null, "shear_modulus_gpa": null, "hse06_gap_between_levels_at_gamma_ev": 0.564, "failures": ["It gave no response to a field. As VASP had left it, its gap in r²SCAN is under 0.25 eV, which is too narrow for a finite field."], "structure_from_the_learned_potential": {"cubic_cell_side_angstrom": 13.941, "positions_angstrom": {"Ge": [[7.323, 1.767, 1.865], [5.12, 2.849, 1.58], [3.393, 1.131, 1.431], [10.254, 12.381, 10.369], [9.356, 5.851, 10.064], [9.271, 1.249, 5.823], [0.846, 0.712, 11.931], [2.039, 2.454, 8.684], [13.234, 1.79, 5.995], [7.663, 0.195, 13.928], [8.189, 7.467, 8.532], [0.224, 4.252, 11.075], [3.987, 8.488, 7.057], [5.924, 12.467, 0.273], [3.504, 5.917, 9.433], [6.343, 3.534, 5.135], [11.374, 12.641, 3.862], [12.697, 4.119, 9.092], [8.601, 4.099, 8.383], [8.767, 0.302, 9.768], [4.809, 4.428, 3.431], [3.846, 5.881, 6.994], [6.301, 3.855, 9.083], [0.316, 3.564, 7.34], [3.876, 1.535, 7.47], [8.342, 10.691, 10.334], [3.329, 11.691, 6.803], [5.646, 10.618, 7.392], [5.28, 13.468, 4.34], [3.985, 12.66, 12.667], [3.177, 13.92, 5.674], [7.116, 1.329, 4.381], [2.51, 7.626, 1.694], [11.282, 0.284, 1.934], [12.878, 0.558, 8.271], [10.888, 10.534, 2.717]], "Si": [[4.47, 13.073, 2.11], [1.49, 1.865, 2.65], [11.088, 2.652, 2.488], [11.456, 1.796, 11.857], [13.455, 12.907, 12.808], [0.968, 0.529, 9.548], [11.211, 13.42, 12.308], [3.974, 2.777, 11.939], [4.611, 4.194, 13.674], [9.857, 13.201, 0.253], [2.72, 10.83, 13.602], [11.979, 7.472, 2.429], [11.65, 6.276, 9.375], [9.059, 3.311, 1.441], [4.958, 3.633, 7.07], [0.53, 3.23, 0.897], [5.83, 2.133, 10.692], [13.546, 2.613, 12.704], [11.502, 2.128, 9.464], [9.526, 1.945, 8.228], [2.994, 0.885, 13.011], [9.552, 10.935, 0.76], [2.528, 3.951, 10.481], [0.48, 7.442, 8.834], [12.656, 4.327, 1.802], [0.976, 0.616, 4.658], [5.094, 0.41, 9.248], [8.181, 4.705, 6.117], [7.76, 1.345, 11.788], [4.219, 12.437, 10.345], [11.111, 2.507, 4.849]], "Te": [[12.01, 12.065, 8.444], [13.492, 6.828, 11.241], [10.553, 4.972, 5.258], [5.935, 6.215, 10.298], [10.007, 8.318, 3.774], [9.432, 12.637, 5.484], [8.802, 9.885, 7.872], [12.224, 8.34, 7.988], [6.983, 13.256, 8.021], [3.81, 8.579, 13.383], [6.01, 11.009, 4.715], [10.933, 9.521, 13.08], [9.402, 3.232, 12.627], [2.224, 5.21, 0.212], [13.711, 13.426, 1.32], [13.582, 5.883, 3.559], [5.528, 10.297, 10.427], [13.181, 9.605, 1.909], [1.145, 6.004, 6.76], [7.968, 5.5, 1.995], [1.981, 9.634, 5.787], [2.422, 3.619, 4.315], [2.701, 8.479, 9.594], [2.728, 11.22, 2.181], [1.936, 12.078, 9.168], [0.5, 10.63, 12.383], [7.162, 6.987, 6.183], [7.127, 10.189, 0.778], [6.592, 5.751, 13.427], [4.673, 7.018, 3.209], [13.75, 12.296, 4.895], [11.566, 6.073, 0.309], [8.82, 8.453, 11.663]]}}, "structure_relaxed_by_dft": {"cubic_cell_side_angstrom": 13.932, "positions_angstrom": {"Ge": [[7.321, 1.793, 1.841], [5.098, 2.85, 1.608], [3.366, 1.107, 1.492], [10.21, 12.522, 10.277], [9.234, 5.961, 9.999], [9.193, 1.224, 5.795], [0.835, 0.707, 11.931], [1.95, 2.499, 8.695], [13.205, 1.784, 6.067], [7.657, 0.209, 13.901], [9.051, 7.48, 7.981], [0.146, 4.333, 11.134], [4.144, 8.404, 7.198], [5.928, 12.468, 0.311], [3.499, 5.852, 9.639], [6.276, 3.517, 5.122], [11.418, 12.69, 3.848], [12.607, 4.049, 9.195], [8.644, 4.111, 8.334], [8.595, 0.347, 9.73], [4.722, 4.407, 3.466], [3.723, 5.821, 7.206], [6.347, 3.884, 9.077], [0.201, 3.636, 7.401], [3.809, 1.602, 7.487], [8.576, 10.649, 10.138], [3.405, 11.674, 6.868], [5.781, 10.64, 7.44], [5.23, 13.457, 4.371], [3.979, 12.663, 12.706], [3.15, 0.004, 5.73], [7.066, 1.305, 4.344], [2.533, 7.637, 1.752], [11.303, 0.271, 1.878], [12.875, 0.482, 8.311], [10.943, 10.565, 2.728]], "Si": [[4.458, 13.034, 2.142], [1.463, 1.85, 2.705], [11.114, 2.61, 2.496], [11.433, 1.738, 11.898], [13.453, 12.857, 12.772], [0.982, 0.496, 9.568], [11.189, 13.336, 12.315], [3.936, 2.752, 11.953], [4.558, 4.19, 13.676], [9.821, 13.141, 0.261], [2.712, 10.822, 13.604], [11.997, 7.444, 2.443], [11.601, 6.183, 9.4], [9.083, 3.348, 1.463], [4.957, 3.675, 7.094], [0.545, 3.183, 0.898], [5.811, 2.17, 10.682], [13.496, 2.602, 12.718], [11.464, 2.013, 9.494], [9.518, 1.927, 8.187], [2.955, 0.884, 13.06], [9.524, 10.9, 0.827], [2.423, 3.912, 10.566], [0.548, 8.168, 8.533], [12.667, 4.292, 1.811], [0.952, 0.608, 4.708], [5.055, 0.491, 9.233], [8.183, 4.621, 6.045], [7.741, 1.385, 11.764], [4.294, 12.513, 10.381], [11.1, 2.387, 4.829]], "Te": [[11.832, 12.021, 8.288], [13.515, 6.981, 11.0], [10.47, 4.844, 5.017], [5.969, 6.189, 10.324], [10.054, 8.375, 3.823], [9.288, 12.622, 5.213], [8.757, 10.049, 7.639], [11.686, 7.611, 7.329], [6.828, 13.378, 7.778], [3.827, 8.569, 13.395], [5.873, 10.928, 4.728], [10.945, 9.475, 13.166], [9.433, 3.261, 12.687], [2.222, 5.268, 0.217], [13.71, 13.354, 1.297], [13.608, 5.848, 3.56], [5.948, 10.601, 10.683], [13.223, 9.571, 1.903], [1.09, 6.11, 6.817], [7.898, 5.513, 2.053], [1.975, 9.509, 6.053], [2.366, 3.612, 4.359], [2.892, 8.406, 9.739], [2.718, 11.171, 2.228], [2.003, 12.053, 9.227], [0.51, 10.565, 12.349], [7.316, 6.978, 6.097], [7.105, 10.188, 0.914], [6.593, 5.674, 13.407], [4.653, 7.001, 3.332], [13.77, 12.252, 4.919], [11.541, 6.026, 0.34], [8.881, 8.548, 11.631]]}}, "structure_as_vasp_had_left_it": {"cubic_cell_side_angstrom": 13.946, "positions_angstrom": {"Ge": [[7.349, 1.82, 1.832], [5.118, 2.869, 1.596], [3.38, 1.13, 1.449], [10.278, 12.375, 10.343], [9.272, 5.932, 10.037], [9.238, 1.262, 5.815], [0.835, 0.701, 11.938], [2.006, 2.462, 8.684], [13.23, 1.755, 6.02], [7.682, 0.239, 13.901], [8.705, 7.491, 8.197], [0.154, 4.224, 11.099], [4.015, 8.474, 7.114], [5.949, 12.505, 0.254], [3.446, 5.889, 9.587], [6.343, 3.548, 5.113], [11.425, 12.708, 3.871], [12.63, 4.105, 9.116], [8.607, 4.1, 8.391], [8.703, 0.262, 9.777], [4.769, 4.44, 3.455], [3.812, 5.829, 7.154], [6.304, 3.886, 9.113], [0.245, 3.552, 7.367], [3.864, 1.555, 7.472], [8.324, 10.716, 10.368], [3.41, 11.658, 6.767], [5.784, 10.615, 7.35], [5.278, 13.488, 4.312], [4.0, 12.7, 12.663], [3.193, 13.945, 5.679], [7.118, 1.323, 4.338], [2.515, 7.673, 1.743], [11.286, 0.317, 1.928], [12.89, 0.529, 8.293], [10.923, 10.588, 2.737]], "Si": [[4.476, 13.069, 2.088], [1.46, 1.835, 2.662], [11.115, 2.68, 2.527], [11.438, 1.764, 11.876], [13.45, 12.894, 12.806], [0.978, 0.497, 9.564], [11.206, 13.398, 12.314], [3.954, 2.769, 11.95], [4.575, 4.206, 13.674], [9.851, 13.195, 0.258], [2.726, 10.872, 13.595], [12.017, 7.495, 2.465], [11.611, 6.279, 9.447], [9.103, 3.388, 1.448], [4.987, 3.651, 7.08], [0.547, 3.207, 0.876], [5.809, 2.125, 10.683], [13.498, 2.583, 12.726], [11.467, 2.065, 9.475], [9.496, 1.916, 8.225], [2.965, 0.904, 13.037], [9.53, 10.949, 0.807], [2.45, 3.911, 10.541], [0.463, 7.343, 8.816], [12.68, 4.319, 1.797], [0.975, 0.584, 4.673], [5.083, 0.414, 9.236], [8.232, 4.662, 6.101], [7.765, 1.372, 11.745], [4.241, 12.437, 10.342], [11.128, 2.493, 4.864]], "Te": [[11.948, 12.078, 8.32], [13.465, 6.812, 11.315], [10.619, 4.967, 5.29], [5.873, 6.229, 10.354], [10.123, 8.395, 3.917], [9.344, 12.647, 5.317], [8.841, 9.998, 7.863], [12.212, 8.23, 7.905], [6.902, 13.325, 7.841], [3.812, 8.602, 13.407], [5.952, 10.984, 4.608], [10.939, 9.514, 13.16], [9.433, 3.277, 12.664], [2.235, 5.285, 0.21], [13.706, 13.438, 1.315], [13.652, 5.887, 3.525], [5.466, 10.249, 10.431], [13.226, 9.623, 1.908], [1.192, 5.927, 6.684], [7.923, 5.561, 2.033], [1.969, 9.59, 5.826], [2.416, 3.584, 4.334], [2.649, 8.469, 9.622], [2.711, 11.234, 2.197], [1.97, 12.069, 9.151], [0.504, 10.612, 12.365], [7.242, 6.983, 6.138], [7.112, 10.204, 0.764], [6.589, 5.725, 13.415], [4.649, 7.038, 3.329], [13.8, 12.248, 4.916], [11.51, 6.07, 0.355], [8.898, 8.457, 11.676]]}}, "notes_on_the_results": {"why_null": "Values of tauc_gap_ev that aren't known to be sound are left out. Values of youngs_modulus_gpa, bulk_modulus_gpa and shear_modulus_gpa that aren't known to be sound are left out."}, "run_times": ["melt and quench on a learned NEP in LAMMPS, and an anneal on PET-MAD-S 1.6, 6 runs (100 atoms): 1,114 to 1,478 s each on 4 vCPUs (AMD EPYC).", "r²SCAN+rVV10 relaxation in our DFT code, 6 runs (100 atoms): 52 to 143 s each on 8 vCPUs (AMD EPYC).", "r²SCAN optical spectrum and HSE06 levels in our DFT code, 6 runs (100 atoms): 100 to 180 s each on 16 vCPUs (AMD EPYC, Intel Xeon)."]}